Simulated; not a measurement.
{"formula": "Ti2O3", "space_group": "R-3c", "property": "the elastic constants, and the bulk, shear and Young's moduli", "method": {"name": "small strains, starting from the crystal as relaxed in SCAN", "program": "VASP 6.6.1", "run_in": "SCAN", "as_run": ["VASP strained the relaxed crystal, in SCAN."], "in_general": "The cell is strained slightly along each independent direction, its atoms are relaxed, and the elastic constants are read from the stresses, in the ground state's own method and magnetic order. The moduli are Hill's means for a dense polycrystal at 0 K. They say how a perfect crystal gives at first, and nothing of when it yields or breaks. Our DFT code, VASP or ABINIT gives the forces and stresses, and our own scripts fit the constants to them. Outside our DFT code they also relax the atoms, and they correct VASP's stress for its cutoff."}, "notes": ["VASP strained the relaxed crystal, in SCAN."], "structure": {"cell": {"a": 5.09, "c": 13.715}, "sites": [["Ti", "12c", 0, 0, 0.1561], ["O", "18e", 0.3153, 0, 0.25]], "relaxed_in": "SCAN", "starting_structure": "a measured one from the Crystallography Open Database"}, "values": {"bulk_modulus_in_GPa": 234, "shear_modulus_in_GPa": 95, "Young's_modulus_in_GPa": 251}, "notes_on_the_results": {"notes": ["Elastic constants in GPa (atoms relaxed under strains of about 2%, x along a and y in the plane of a and b): C₁₁ = 356, C₁₂ = 164, C₁₃ = 187, C₃₃ = 320, C₄₄ = 111, C₁₄ = −4.2.", "A polycrystal, by Hill's mean: bulk modulus 234 GPa, shear modulus 95.2 GPa, Young's modulus 251 GPa, Poisson's ratio 0.32."]}, "run_times": {"this_calculation": ["The learned potential PET-OMat, finite-difference Hessian to precondition DFT's relaxation, 4 runs (10 atoms): 11 to 12 s each on 4 vCPUs (AMD EPYC), summing to 47 s.", "VASP, SCAN relaxation in a fixed cell for the elastic constants, 4 runs (10 atoms, 12×12×12 k-mesh): from 24 min (5 steps) to 33 min (6 steps) on 32 vCPUs (AMD EPYC), summing to 1.8 h.", "Together these used 59 vCPU-hours."]}}